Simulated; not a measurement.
{"formula": "Sr4GeSi3", "space_group": "Pmm2", "property": "band gap", "method": {"name": "HSE06, without phonons or spin–orbit coupling", "program": "dft", "known_error": "In our tests HSE06 closed several narrow gaps, of up to 0.3 eV, and an optical one of 0.75 eV. A zero can also be false where the real crystal has a lower symmetry."}, "values": {"band_gap_eV": 0.0}, "structure": {"cell": {"a": 4.09, "b": 4.827, "c": 11.322}, "sites": [["Sr", "1a", 0, 0, 0], ["Sr", "1b", 0, 0.5, 0.4979], ["Sr", "1c", 0.5, 0, 0.2746], ["Sr", "1d", 0.5, 0.5, 0.7749], ["Ge", "1a", 0, 0, 0.7042], ["Si", "1b", 0, 0.5, 0.1999], ["Si", "1c", 0.5, 0, 0.5701], ["Si", "1d", 0.5, 0.5, 0.0731]], "relaxed_in": "r²SCAN", "starting_structure": "a guess, made by putting other elements into another crystal's structure, and relaxing or resizing it with learned potentials"}, "ground_state": {"method": "r²SCAN", "program": "dft", "energy_above_hull_meV_per_atom": 4, "band_gap_eV": 0.0, "magnetic_order": "none"}, "run_times": {"this_property": ["HSE06 single point with band energies (8 atoms, 72 k-points, bands at 9 k-points): 2.6 min on 16 vCPUs (AMD EPYC)."]}}